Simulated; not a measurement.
{"formula": "SrGe2O5", "space_group": "C2/c", "property": "electronic permittivity and Born charges", "method": {"name": "HSE06 perturbation theory, with the ions held, on the structure from r²SCAN", "program": "dft", "known_error": "In our tests of HSE06 on 19 crystals without moments, the electronic permittivity was typically 2% from the measured one, and at worst 35% too low."}, "notes": ["Those differ slightly, which adds to the error of any difference between the runs, and can by itself fail a check.", "The indices and the reflectance, at normal incidence, hold well below the gap and above the vibrations, and the polarisability is by Clausius and Mossotti's relation. A single permittivity is a mean over directions, and the single index and the reflectance follow from the mean electronic permittivity. The principal indices are listed lowest first, and the birefringence is their spread.", "Tensors have x along a and y in the plane of a and b, and a Born tensor is that of the atom at its site's listed position, with a row for each direction of the field. An element's sites are numbered in the structure's order.", "The structure's stability wasn't tested in HSE06.", "The remaining notes are on the crystal's structure and ground state.", "The gap in r²SCAN is typically 20 to 30% too narrow, by our tests."], "caution": "Some of these results are doubtful; see the notes after them.", "values": {"electronic_permittivity": 3.43, "refractive_index": 1.85, "principal_refractive_indices": [1.82, 1.865, 1.871], "birefringence": 0.051, "reflectance_below_the_gap": 0.089, "electronic_polarisability_Å3_per_formula_unit": 10.3, "electronic_permittivity_tensor": [[3.34, 0, 0.06], [0, 3.5, 0], [0.06, 0, 3.45]], "born_charges_e": [{"site": "Sr", "mean": 2.51, "tensor": [[2.52, 0, 0.1], [0, 2.69, 0], [0.06, 0, 2.33]]}, {"site": "Ge1", "mean": 4.39, "tensor": [[4.34, 0.49, -0.19], [0.49, 4.4, -0.13], [0.44, 0.08, 4.43]]}, {"site": "Ge2", "mean": 3.33, "tensor": [[3.12, 0, 0.46], [0, 3.6, 0], [-0.11, 0, 3.27]]}, {"site": "O1", "mean": -2.07, "tensor": [[-1.6, 0, 0.58], [0, -1.91, 0], [0.45, 0, -2.7]]}, {"site": "O2", "mean": -2.04, "tensor": [[-1.82, 0.22, 0.11], [0.22, -2.4, -0.46], [0.13, -0.46, -1.9]]}, {"site": "O3", "mean": -2.04, "tensor": [[-2.37, -0.55, -0.59], [-0.48, -1.99, -0.23], [-0.56, -0.29, -1.76]]}]}, "structure": {"cell": {"a": 6.701, "b": 8.995, "c": 6.923, "beta": 112.67}, "sites": [["Sr", "4e", 0, 0.3352, 0.25], ["Ge", "4a", 0, 0, 0], ["Ge", "4e", 0, 0.6918, 0.25], ["O", "4e", 0, 0.063, 0.25], ["O", "8f", 0.1008, 0.1963, 0.6], ["O", "8f", 0.1957, 0.4279, 0.9248]], "relaxed_in": "r²SCAN", "starting_structure": "a guess, made by putting other elements into another crystal's structure, and relaxing or resizing it with learned potentials"}, "ground_state": {"method": "r²SCAN", "program": "dft", "energy_above_hull_meV_per_atom": 11, "magnetic_order": "none"}, "notes_on_the_results": {"notes": ["The field's k-mesh was a little too coarse. So HSE06's response is corrected by two thirds of the change that r²SCAN shows from that mesh to a converged one, since HSE06's electronic permittivity changed by about that share in our tests. Uncorrected, the mean electronic permittivity is 3.40."]}, "run_times": {"this_property": ["HSE06 single point (16 atoms, 16 k-points): 10 s on 16 vCPUs (AMD EPYC).", "HSE06 DFPT permittivity and Born charges with their ground state (16 atoms, 16 k-points): 7.8 min on 16 vCPUs (AMD EPYC).", "r²SCAN DFPT permittivity and Born charges with their ground state (16 atoms, 16 k-points): 31 s on 16 vCPUs (AMD EPYC).", "r²SCAN DFPT permittivity and Born charges with their ground state (16 atoms, 48 k-points, further k-points of its own for the field's response): 18 s on 16 vCPUs (AMD EPYC).", "Together these used 2.4 vCPU-hours."]}}